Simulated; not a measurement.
{"formula": "LiLuOSe", "space_group": "P4/nmm", "property": "orbital make-up of the electronic states", "method": {"name": "r²SCAN, with Löwdin's projections of the states", "program": "our DFT code", "known_error": "In our tests on 61 crystals, our DFT code and VASP agreed within 0.05 eV on a centre and 1 point on a share nine times in ten, but another choice of orbitals often changes a share by 10 to 60% of itself, and typically moves a centre by 0.1 eV, or by 0.3 for an early metal's d and 0.7 for a metal's p."}, "notes": ["Our DFT code projects the states on free atoms' orbitals, made orthogonal by Löwdin's method, and our own script averages over energy, so counts and shares are approximate.", "A shell's centre is the mean energy of the middle 80% of its filled states, over all its element's atoms, and its marks are the means around their 10% and 90% points. Its count includes its share of the bonds, so a formally empty shell has one too.", "What a shell has below the lowest energy that is counted, as in the 2s bands of N, O and F, is left out, so its count can be short.", "Energies are from the valence-band top, and states are counted down to −12 eV. A shell may have gaps between its marks, so its centre is a mean and needn't be a level. Weight in a distant band can pull a mark far out, and the centre too.", "The shares of the highest filled and the lowest empty state are means over any states that are degenerate with them. Those within 0.3 eV can differ, since a flatter band nearby can outweigh that state.", "The d shell of Lu is wide enough to take in part of the neighbours' states, so its weight in the filled states can be too high.", "r²SCAN puts Lu's filled 4f levels too high, so their centre is too shallow.", "These states are calculated without spin–orbit coupling, which would split Lu 4f and Se 4p.", "The remaining notes are on the crystal's structure and ground state.", "The gap in r²SCAN is typically 20 to 30% too narrow, by our tests."], "caution": "Some of these results are doubtful; see the notes after them.", "values": {"filled_shells": {"Lu 5d": {"electrons_per_atom": 1.4, "centre_eV": -3.41, "lower_mark_eV": -7.4, "upper_mark_eV": -1.4}, "Lu 4f": {"electrons_per_atom": 14.0, "centre_eV": -3.27, "lower_mark_eV": -3.7, "upper_mark_eV": -2.9}, "O 2p": {"electrons_per_atom": 4.9, "centre_eV": -3.23, "lower_mark_eV": -4.7, "upper_mark_eV": -1.4}, "Se 4p": {"electrons_per_atom": 5.1, "centre_eV": -1.64, "lower_mark_eV": -3.3, "upper_mark_eV": -0.5}}, "shares_within_0.3_eV_of_the_valence_band_top_percent": {"Se 4p": 89, "O 2p": 5, "Lu 5d": 4, "Lu 4f": 1, "the rest": 2}, "shares_within_0.3_eV_of_the_conduction_band_bottom_percent": {"Lu 5d": 43, "O 2p": 4, "Se 4p": 2, "the rest": 51}, "shares_of_the_highest_filled_state_percent": {"Se 4p": 90, "O 2p": 6, "Lu 5d": 3, "Lu 4f": 1, "the rest": 1}, "shares_of_the_lowest_empty_state_percent": {"Lu 5d": 27, "O 2p": 3, "the rest": 70}}, "structure": {"origin_choice": 2, "cell": {"a": 3.833, "c": 8.824}, "sites": [["Li", "2a", 0.75, 0.25, 0], ["Lu", "2c", 0.25, 0.25, 0.3788], ["O", "2b", 0.75, 0.25, 0.5], ["Se", "2c", 0.25, 0.25, 0.8164]], "relaxed_in": "r²SCAN", "starting_structure": "a calculated one from the Open Quantum Materials Database"}, "ground_state": {"method": "r²SCAN", "program": "our DFT code", "energy_above_hull_meV_per_atom": 53, "magnetic_order": "none"}, "notes_on_the_results": {"notes": ["The rest of the states lies in shells that aren't named, such as most elements' outer s, or in no orbital, as between the atoms. At the conduction-band bottom it is so large that the named shells are a poor description. Most metals' empty p shells aren't projected on, so their neighbours' counts and shares take in part of that weight."]}, "run_times": {"this_property": ["Our DFT code, r²SCAN single point with density of states (8 atoms, 147 k-points, 1,575-point k-mesh for the density of states): 12 s on 16 vCPUs (Intel Xeon)."]}}